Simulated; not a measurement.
{"formula": "TlCaBiCl6", "space_group": "P-31c", "property": "spin–orbit splittings at the band edges", "method": {"name": "r²SCAN with spin–orbit coupling", "program": "dft", "known_error": "In our tests on 11 semiconductors with no atom heavier than tellurium, r²SCAN's split-off energies were typically 5% under the measured ones (in Carrier and Wei, arXiv:cond-mat/0403409), while its gaps are usually too narrow, and its spin splittings have had only one test against measurement (Sakano et al., arXiv:1205.3005)."}, "notes": ["The bands, and so the gap, were made self-consistent with spin–orbit coupling, with no atom moved.", "The crystal has an inversion, which with time reversal keeps every level twofold, so no band's spins are split.", "The remaining notes are on the crystal's structure and ground state.", "Without spin–orbit coupling, the gap in r²SCAN+rVV10 of a compound of Pb, Bi or Po can be far wider than the real one, as it is in PbTe and Bi₂Te₃.", "With spin–orbit coupling a gap in r²SCAN+rVV10 is usually too narrow, so it needn't be nearer the real one than the gap without."], "values": {"r²SCAN_gap_without_the_coupling_eV": 3.95, "r²SCAN_gap_with_the_coupling_eV": 2.76, "valence_top_at": "Γ", "conduction_bottom_at": "Γ", "valence_spin_splitting_meV": 0, "valence_spin_splitting_coefficient_α_eV_Å": 0, "conduction_spin_splitting_meV": 0, "conduction_spin_splitting_coefficient_α_eV_Å": 0}, "structure": {"cell": {"a": 7.118, "c": 13.081}, "sites": [["Tl", "2b", 0, 0, 0], ["Ca", "2c", "1/3", "2/3", 0.25], ["Bi", "2d", "2/3", "1/3", 0.25], ["Cl", "12i", 0.0012, 0.3726, 0.6321]], "relaxed_in": "r²SCAN+rVV10", "starting_structure": "a calculated one from the Alexandria database"}, "ground_state": {"method": "r²SCAN+rVV10", "program": "dft", "energy_above_hull_meV_per_atom": 33, "magnetic_order": "none"}, "notes_on_the_results": {"notes": ["Without the coupling, neither edge is a threefold level that lies clear of the other bands, so no split-off energy is given."]}, "run_times": {"this_property": ["r²SCAN single point, 2 runs (18 atoms): 13 s (32 k-points) and 19 s (75 k-points) on 4 vCPUs (Intel Xeon).", "r²SCAN single point with band energies, 3 runs (18 atoms, 32 k-points): from 11 s (bands at 21 k-points) to 20 s (bands at 24 k-points) on 16 vCPUs (Intel Xeon), summing to 47 s.", "r²SCAN+SOC single point with band energies (18 atoms, 32 k-points, with a search for the band edges over many further k-points): 9 s on 16 vCPUs (AMD EPYC).", "Together these used 17 vCPU-minutes."]}}